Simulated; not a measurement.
{"formula": "Fr2BaAm2O7", "space_group": "I4/mmm", "property": "refractive index and optical absorption", "method": {"name": "r²SCAN by independent particles, moved to HSE06's gap, without excitons, local fields, phonons or spin–orbit coupling", "program": "dft", "known_error": "We have no test on magnets, and in our tests on 54 other crystals with direct gaps over 1.2 eV, it missed the refractive index measured below the gap by 3% on average."}, "notes": ["Spin–orbit coupling, which is left out, splits a partly filled f shell, and may change the gap and this spectrum markedly.", "The onsets share the error of HSE06's gap. We have no test on such magnets, and in our tests on four magnetic dioxides of actinides HSE06 missed the measured gap by 0.3 eV on average.", "The remaining notes are on the crystal's structure and ground state.", "Nearly all the compounds of Am and Fr from which the hull is built are copies of like elements' compounds, so a missing competing phase is likelier than usual.", "A partly filled 5f shell has several states in r²SCAN, and a calculation can end in one that is up to 0.1 eV per atom above the lowest, with another gap and another ranking of the magnetic orders. In our tests against measurement, r²SCAN bound trivalent americium too weakly, by about 0.8 eV for each Am atom, and tetravalent by 0.4. So it can make americium divalent where it really isn't.", "The ground state's moments on americium are the spins alone, without the orbital moments that spin–orbit coupling brings. In trivalent americium, the usual kind, the orbital moment cancels the spin, so americium may really have no moment.", "r²SCAN puts the filled 5f levels of americium too high and the empty ones too low, so the real gap may be much wider than r²SCAN's, as it was by 1.5 to 2 eV in our tests of three dioxides.", "With spin–orbit coupling a gap in r²SCAN is usually too narrow, so it needn't be nearer the real one than the gap without.", "r²SCAN can choose the wrong magnetic order, or give one to a crystal that really has none."], "caution": "Some of these results are doubtful; see the notes after them.", "structure": {"cell": {"a": 4.365, "c": 24.132}, "sites": [["Fr", "4e", 0, 0, 0.1906], ["Ba", "2a", 0, 0, 0], ["Am", "4e", 0, 0, 0.4116], ["O", "2b", 0, 0, 0.5], ["O", "4e", 0, 0, 0.3303], ["O", "8g", 0, 0.5, 0.0817]], "relaxed_in": "r²SCAN", "starting_structure": "a guess, made by putting other elements into another crystal's structure, with its cell estimated from like compounds, by learned potentials and a fit to DFT's volumes"}, "values": {"refractive_index_at_long_wavelengths": 2.14, "electronic_permittivity": 4.58, "refractive_index_at_589_nm": 2.24, "refractive_index_at_589_nm_by_polarisation": {"across c": 2.23, "along c": 2.28}, "birefringence_at_long_wavelengths": 0.067, "birefringence_at_589_nm": 0.052, "abbe_number": 12, "onset_of_direct_absorption_at_1_per_μm_eV": 2.8, "onset_above_band_gap_eV": 0.04, "onset_of_direct_absorption_at_10_per_μm_eV": 3.83, "direct_absorption_at_589_nm_per_μm": 0, "efficiency_of_an_ideal_solar_cell_0.5_μm_thick_by_direct_absorption_percent": 6.7}, "ground_state": {"method": "r²SCAN", "program": "dft", "energy_above_hull_meV_per_atom": 0, "magnetic_order": "antiferromagnetic"}, "notes_on_the_results": {"notes": ["Every transition is moved up by 1.60 eV, which makes the least direct gap 2.76 eV, as in HSE06. That is also its band gap.", "The transition across r²SCAN's least direct gap is forbidden or nearly so: its Kane energy 2|p|²/m is under 0.01 eV. The first transition at that point whose mean Kane energy is 1 eV or more lies 1.88 eV higher.", "Some polarisation reaches 1 per μm at 2.78 eV, and at 3.04 eV all of them do, a spread of 0.26 eV. By axis, it is first reached at 2.78 eV across c and 3.04 eV along c.", "Up to 10 eV, the mean ε₂, smoothed by 0.1 eV, has 6 peaks, of which the lowest in energy and the most prominent are 0.90 at 3.1 eV, 4.2 at 4.4 eV, 5.9 at 5.5 eV and 4.9 at 7.4 eV.", "Sunlight (AM1.5G) offers 3.5 mA/cm² above the band gap of 2.76 eV, of which a film 500 nm thick on a mirror, with no reflection at its front, absorbs 3.0. With only the radiative loss of a perfect absorber with that gap, a film's efficiency would be 6.7%. That is as uncertain as the absorption near the edge.", "The shift exceeds the gap that it corrects, so the strength of the absorption near the edge is uncertain. Where that absorption is strong, the index is uncertain too, even at long wavelengths. In a magnet one shift for all transitions is crude, and those within an ion's own shell, which colour many such crystals, are missing. With Am, spin–orbit coupling could lower the edge by anything from almost nothing to about 1.2 eV, and no value from this spectrum is corrected for that. If p, d or f levels of Am form a band edge, spin–orbit coupling mixes them, which can brighten a weak or forbidden transition, though not one that parity forbids, and can shrink the spread between polarisations. r²SCAN misplaces the f levels of Am, so the transitions from or to them are unreliable."]}, "run_times": {"this_property": ["HSE06 single point with band energies, 2 runs (24 atoms, 15 k-points, spin-polarised): 5.5 min (bands at 1 k-point) and 11 min (bands at 3 k-points) on 32 vCPUs (Intel Xeon).", "PBEsol+U single point, 2 runs (24 atoms, 9 k-points, spin-polarised): 36 to 38 s each on 4 vCPUs (Intel Xeon).", "PBEsol+U search for the lowest filling of the orbitals (24 atoms, 9 k-points, spin-polarised, light settings): 28 s on 4 vCPUs (Intel Xeon).", "HSE06 single point (24 atoms, 15 k-points, spin-polarised): 3.6 min on 32 vCPUs (Intel Xeon).", "r²SCAN single point with independent-particle optics, 2 runs (24 atoms, 100 k-points, spin-polarised): 93 s (1 k-point for the optics, 92 empty bands) and 44 min (148 empty bands, k·p interpolation between the k-points) on 16 vCPUs (Intel Xeon).", "Together these used 23 vCPU-hours."]}}